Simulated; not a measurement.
{"formula": "LaO(NO3)", "space_group": "Pcca", "property": "Seebeck coefficient against doping and temperature", "of": {"carriers": "electrons"}, "method": {"name": "Boltzmann equation at a constant relaxation time, on r²SCAN's bands with spin–orbit coupling and without rVV10", "program": "Our DFT code and BoltzTraP2 26.3.1", "known_error": "In our only tests with gaps over 1 eV in r²SCAN, on three oxides and TiCoSb, whose gaps reach 2.2 eV, it fell short of all 14 measured coefficients, typically by a third. Our checks add no k-points between the lines that a note describes, so a value can occasionally be off by several times what they show, above all where many bands cross near an edge, as in a supercell."}, "notes": ["Each mass is that of one parabolic band with as many electrons and the same conductivity or Seebeck coefficient.", "While one sign of carrier conducts, the coefficient depends on how the relaxation time changes with energy, and not on its length. The second set of values has scattering in proportion to the density of states, which in doped crystals missed measurements by more, nearly always falling short, and sometimes had the wrong sign.", "Doping only moves the Fermi level in the static crystal's bands, which is crude at 10²¹ per cm³. Phonon drag and polarons are left out, and whether the crystal can be so doped or so heated isn't calculated.", "The remaining notes are on the crystal's structure and ground state.", "Only estimates put some other structures of this formula higher, so one may still be lower. They rest partly on a stored DFT result in VASP's r²SCAN+rVV10, shifted by a fit to the scale of our DFT code's r²SCAN+rVV10, and partly on a structure that a learned potential relaxed, and DFT didn't.", "The gap in r²SCAN+rVV10 is typically 20 to 30% too narrow, by our tests."], "caution": "Some of these results are doubtful; see the notes after them.", "structure": {"cell": {"a": 5.818, "b": 9.024, "c": 5.817}, "sites": [["La", "4c", 0, 0.1353, 0.25], ["N", "4c", 0, 0.6287, 0.25], ["O", "4c", 0, 0.4954, 0.25], ["O", "4d", 0.25, 0, 0.0107], ["O", "8f", 0.1303, 0.2965, 0.8835]], "relaxed_in": "r²SCAN+rVV10", "starting_structure": "a guess, made by putting other elements into another crystal's structure, and relaxing or resizing it with learned potentials"}, "values": {"net_doping_per_cm3": [1e+18, 1e+19, 1e+20, 1e+21], "seebeck_coefficient_microvolt_per_K": {"300 K": [-777, -578, -380, -181], "600 K": [-824, -626, -428, -228], "900 K": [-850, -652, -453, -254]}, "seebeck_coefficient_with_scattering_by_density_of_states_microvolt_per_K": {"300 K": [-775, -576, -378, -177], "600 K": [-824, -626, -427, -228], "900 K": [-857, -658, -460, -262]}, "seebeck_coefficient_by_axis_microvolt_per_K": {"a": {"300 K": [-758, -560, -361, -159], "600 K": [-790, -591, -392, -190], "900 K": [-810, -612, -413, -212]}, "b": {"300 K": [-725, -526, -328, -128], "600 K": [-782, -584, -385, -187], "900 K": [-812, -614, -415, -216]}, "c": {"300 K": [-789, -591, -392, -193], "600 K": [-838, -640, -441, -242], "900 K": [-862, -663, -465, -265]}}, "conductivity_over_relaxation_time_1e18_per_ohm_m_s": {"300 K": [0.0027, 0.027, 0.26, 2.5], "600 K": [0.0021, 0.021, 0.21, 2.0], "900 K": [0.0018, 0.018, 0.18, 1.7]}, "conductivity_over_relaxation_time_by_axis_1e18_per_ohm_m_s": {"a": {"300 K": [0.0024, 0.024, 0.24, 2.2], "600 K": [0.0016, 0.016, 0.16, 1.4], "900 K": [0.0011, 0.011, 0.11, 1.0]}, "b": {"300 K": [0.00037, 0.0037, 0.036, 0.28], "600 K": [0.0002, 0.002, 0.02, 0.17], "900 K": [0.00014, 0.0014, 0.014, 0.12]}, "c": {"300 K": [0.0051, 0.051, 0.51, 5.1], "600 K": [0.0046, 0.046, 0.46, 4.5], "900 K": [0.004, 0.04, 0.4, 3.9]}}, "fermi_level_above_the_conduction_band_bottom_eV": {"300 K": [-0.18, -0.12, -0.06, 0.0], "600 K": [-0.41, -0.29, -0.17, -0.04], "900 K": [-0.65, -0.47, -0.29, -0.1]}, "conductivity_mass_in_electron_masses": {"300 K": [11, 11, 11, 11], "600 K": [13, 13, 13, 14], "900 K": [16, 16, 16, 17]}, "seebeck_mass_in_electron_masses": {"300 K": [9.0, 9.0, 8.9, 8.1], "600 K": [6.5, 6.5, 6.5, 6.1], "900 K": [5.3, 5.3, 5.2, 5.0]}, "highest_power_factor_over_relaxation_time_1e10_W_per_m_K2_s": {"300 K": 8.2, "600 K": 10, "900 K": 11}, "doping_at_that_power_factor_per_cm3": {"300 K": 1e+21, "600 K": 1e+21, "900 K": 1e+21}, "seebeck_coefficient_at_that_power_factor_microvolt_per_K": {"300 K": -181, "600 K": -228, "900 K": -254}, "gap_of_these_bands_eV": 3.34}, "ground_state": {"method": "r²SCAN+rVV10", "program": "our DFT code", "energy_above_hull_meV_per_atom": 0, "magnetic_order": "none"}, "notes_on_the_results": {"notes": ["The electrons are so heavy that they may hop rather than move in bands, which the calculation assumes.", "The bands have a gap of 3.34 eV, against a gap of 3.35 eV without spin–orbit coupling. r²SCAN puts empty f bands too low and filled ones too high, so these results would be unreliable if the narrow f bands of La lay near a band edge, which this calculation doesn't tell.", "Within 0.3 eV of their bottom, the conduction bands have minima at the zone-boundary point k = (0, 0.5, 0) (one valley), at the zone-boundary point k = (0.5, 0, 0) (one valley, 0.04 eV higher), at the zone-boundary point k = (0.5, 0, 0.5) (one valley, 0.22 eV higher) and at the zone-boundary point k = (0.5, 0.5, 0.5) (one valley, 0.23 eV higher). Here k is in the reciprocal axes of the conventional cell. Valleys with a barrier of under 15 meV between them count as one. Where two bands cross, the interpolation can make the crossing look like a valley.", "The sums count the calculated bands' states within 1.2 eV of the band edges, with BoltzTraP2's limit on the Fermi function's argument (fd._FD_XMAX) set to 60. For the second set, our script finds the mean squared velocity at each energy in bins of 0.005 meV, on up to eight randomly shifted k-meshes.", "BoltzTraP2 interpolated the bands from 294 k-points that symmetry leaves distinct, and misses further points near the edges by about 1 meV. The crystal's lattice planes lie up to 9.0 Å apart, so each k-point near a band edge was put on a line of 12 across the zone, at right angles to those planes. As a check, the sums were repeated with lines of half as many, and with a Fourier series that is smoother from one line to the next, each time with other random shifts. That changes the given tables of Seebeck coefficients and conductivities by 3% or less, with a coefficient's size taken as at least 86 μV/K and at most 500.", "The values without an axis are for grains of all orientations side by side. It can conduct under 5% as well along b as it does at best, so the coefficient there is of little use.", "The highest power factor is sought among the dopings of 10¹⁷ to 10²¹ per cm³ that give the coefficient the carriers' own sign, and leave the Fermi level within 0.5 eV of the gap. At 300, 600 and 900 K it is still rising at one of those limits."]}, "run_times": {"this_property": ["Our DFT code, r²SCAN single point (24 atoms, 36 k-points): 9 s on 4 vCPUs (AMD EPYC).", "Our DFT code, r²SCAN single point (24 atoms, 150 k-points): 9 s on 16 vCPUs (AMD EPYC).", "Our DFT code, r²SCAN single point with band energies (24 atoms, 36 k-points, bands at 74 k-points): 11 s on 16 vCPUs (AMD EPYC).", "Our DFT code, r²SCAN single point with band energies (24 atoms, 36 k-points, bands at 18 k-points): 17 s on 4 vCPUs (AMD EPYC).", "Our DFT code, r²SCAN+SOC single point with band energies, 2 runs (24 atoms, 36 k-points): 17 s (bands at 36 k-points) and 47 s (bands at 86 k-points) on 16 vCPUs (AMD EPYC).", "Our DFT code, r²SCAN+SOC single point with band energies (24 atoms, 36 k-points, bands at 214 k-points): 5.8 min on 16 vCPUs (Intel Xeon).", "BoltzTraP2, band interpolation and Boltzmann transport, 3 runs (24 atoms, 16 bands): from 21 s (156 irreducible k-points) to 24 s (294 irreducible k-points) on 4 vCPUs (AMD EPYC), summing to 66 s.", "BoltzTraP2, band interpolation and search for valleys (24 atoms, 16 bands, 86 irreducible k-points): 2 s on 4 vCPUs (Intel Xeon).", "Together these used 2.0 vCPU-hours."]}}